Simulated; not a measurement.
{"formula": "RuP4", "space_group": "P2_1/c", "property": "surface energy and band edges", "of": {"face": "(1 1 1)", "termination": "P, with 2 P at 0.17 Å, P at 0.31 Å and 2 Ru at 0.65 Å beneath it as cut"}, "method": {"name": "r²SCAN on a slab, with HSE06 for the band edges that are marked so", "program": "dft", "known_error": "In our tests on ten faces, ionisation energies were on average 0.4 eV off in HSE06 and 0.8 in r²SCAN, and up to 1.1 and 1.7 too low (MgO), and seven faces' affinities 0.3 and 0.4 eV off on average, and up to 0.9 and 1.2; the surface energy is untested."}, "notes": ["The band edges are the crystal's own, and leave out the face's states in the gap.", "The cut breaks 7.4 Ru–P (2.38 to 2.43 Å) and 3.7 P–P (2.19 Å) bonds per nm², for the two new faces together.", "The slab is bare and stoichiometric. A learned potential (PET-OMat) chose its cut and starting positions, from which r²SCAN relaxed it, with its middle held. A reconstruction may have been missed."], "caution": "Some of these results are doubtful; see the notes after them.", "structure": {"cell": {"a": 4.703, "b": 4.691, "c": 7.122, "beta": 99.49}, "sites": [["Ru", "2a", 0, 0, 0], ["P", "4e", 0.2151, 0.1911, 0.7485], ["P", "4e", 0.3797, 0.6493, 0.0888]], "relaxed_in": "r²SCAN", "starting_structure": "a calculated one from the Materials Project", "slab": {"atoms": 60, "thickness_A": 17.2, "surface_cell": {"a": 6.64, "b": 8.53, "gamma": 73.1}}}, "values": {"surface_energy_J_per_m2": 1.19, "ionisation_energy_eV": 5.31, "electron_affinity_eV": 4.36, "ionisation_energy_hse06_eV": 5.55, "electron_affinity_hse06_eV": 4.06, "gap_at_face_eV": 0.14, "filled_surface_states_above_valence_top_eV": 0.1, "empty_surface_states_below_conduction_bottom_eV": 0.72, "tensile_surface_stress_averaged_over_directions_N_per_m": 0.4, "outer_atoms_move_out_from_slab_middle_A": {"P": 0.01}}, "ground_state": {"method": "r²SCAN", "program": "dft", "energy_above_hull_meV_per_atom": 17, "magnetic_order": "none"}, "notes_on_the_results": {"notes": ["The band edges in HSE06 rest on its gap for the crystal, of 1.49 eV. In our tests on eight semiconductors of Ru or Ir, HSE06's gaps were 0.3 eV wider than measured on average, and r²SCAN's were the nearer in six.", "HSE06 was run on a mesh that is coarse for a slab with no gap, so its band edges are less sure.", "The remaining notes are on the crystal's structure and ground state.", "The crystal lies 17 meV per atom above another structure of this formula, a measured one (COD 1534314) in space group P-1.", "At its size, the gap in r²SCAN is typically 20 to 40% too narrow, by our tests, and can be under half the real one."]}, "run_times": {"this_property": ["The learned potential PET-OMat, first guess at the structure, which DFT may not use (10 atoms): 8 s on 4 vCPUs (AMD EPYC).", "The learned potential PET-OMat, screening and relaxations of candidate slabs, 3 runs (at most 128 atoms): from 45 s (1 face) to 4.5 min (13 faces) on 16 vCPUs, summing to 6.1 min.", "r²SCAN relaxation in a fixed cell, 10 runs (cell with vacuum): from 21 s (20 atoms, 25 k-points, 8 steps) to 77 s (60 atoms, 30 k-points, 7 steps) on 16 vCPUs, summing to 7.0 min.", "r²SCAN single point, 18 runs: from 7 s (20 atoms, 25 k-points, cell with vacuum) to 2.4 min (50 atoms, 96 k-points, cell with vacuum) on 16 vCPUs, summing to 12 min.", "r²SCAN single point, 4 runs: from 10 s (10 atoms, 180 k-points) to 38 s (40 atoms, 8 k-points, cell with vacuum) on 4 vCPUs (AMD EPYC), summing to 92 s.", "r²SCAN single point with band energies, 3 runs (cell with vacuum): from 54 s (50 atoms, 24 k-points, bands at 29 k-points) to 1.7 min (60 atoms, 63 k-points, bands at 20 k-points) on 16 vCPUs (AMD EPYC), summing to 3.6 min.", "r²SCAN single point with band energies, 2 runs (10 atoms, bands at 1 k-point): 7 s (96 k-points) and 8 s (120 k-points) on 4 vCPUs (AMD EPYC).", "HSE06 single point with band energies (10 atoms, 96 k-points, bands at 7 k-points): 23 s on 16 vCPUs (AMD EPYC).", "HSE06 single point, 4 runs (cell with vacuum): from 35 s (20 atoms, 25 k-points) to 1.8 min (40 atoms, 12 k-points) on 16 vCPUs (AMD EPYC), summing to 4.6 min.", "Together these used 9.1 vCPU-hours.", "These runs were for 5 cuts of its faces together."]}}